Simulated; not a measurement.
{"formula": "YRuAl", "space_group": "Pbcm", "property": "orbital make-up of the electronic states", "method": {"name": "r²SCAN, with Löwdin's projections of the states", "program": "our DFT code", "known_error": "In our tests on 61 crystals, our DFT code and VASP agreed within 0.05 eV on a centre and 1 point on a share nine times in ten, but another choice of orbitals often changes a share by 10 to 60% of itself, and typically moves a centre by 0.1 eV, or by 0.3 for an early metal's d and 0.7 for a metal's p."}, "notes": ["Our DFT code projects the states on free atoms' orbitals, made orthogonal by Löwdin's method, and our own script averages over energy, so counts and shares are approximate.", "A shell's centre is the mean energy of the middle 80% of its filled states, over all its element's atoms, and its marks are the means around their 10% and 90% points. Its count includes its share of the bonds, so a formally empty shell has one too.", "Energies are from the Fermi level, and states are counted down to −12 eV, or −17 for Y 4d and Al 3p. A shell may have gaps between its marks, so its centre is a mean and needn't be a level. Weight in a distant band can pull a mark far out, and the centre too.", "Densities of states are of both spins, and are converged to about 5%, except beside narrow peaks and in dips. Those at the Fermi level are averaged over about 0.1 eV, so beside a steep edge they take in its tail.", "The rest of the states lies in shells that aren't named, such as most elements' outer s, or in no orbital, as between the atoms. Most metals' empty p shells aren't projected on, so their neighbours' counts and shares take in part of that weight.", "The d shell of Y is wide enough to take in part of the neighbours' states, so its weight in the filled states and at the Fermi level can be too high."], "values": {"filled_shells": {"Y 4d": {"electrons_per_atom": 1.9, "centre_eV": -2.04, "lower_mark_eV": -4.8, "upper_mark_eV": -0.4}, "Ru 4d": {"electrons_per_atom": 7.6, "centre_eV": -2.01, "lower_mark_eV": -3.6, "upper_mark_eV": -0.8}, "Al 3p": {"electrons_per_atom": 2.1, "centre_eV": -2.94, "lower_mark_eV": -5.6, "upper_mark_eV": -0.5}}, "states_at_the_fermi_level_per_eV_per_atom": 0.64, "mean_states_per_eV_per_atom_in_ranges_from_the_fermi_level": {"−1.5 to 0 eV": 0.9, "−0.3 to 0 eV": 0.67, "0 to 0.3 eV": 0.59, "0 to 1.5 eV": 0.59}, "shares_at_the_fermi_level_percent": {"Ru 4d": 34, "Y 4d": 30, "Al 3p": 26, "the rest": 10}, "states_at_the_fermi_level_per_eV_per_atom_of_its_element": {"Y 4d": 0.59, "Ru 4d": 0.65, "Al 3p": 0.49}}, "structure": {"cell": {"a": 5.425, "b": 7.562, "c": 5.695}, "sites": [["Y", "4d", 0.1403, 0.0992, 0.25], ["Ru", "4d", 0.3645, 0.4798, 0.25], ["Al", "4c", 0.6123, 0.25, 0]], "relaxed_in": "r²SCAN", "starting_structure": "a calculated one from the Alexandria database"}, "ground_state": {"method": "r²SCAN", "program": "our DFT code", "energy_above_hull_meV_per_atom": 19, "magnetic_order": "none"}, "notes_on_the_results": {"notes": ["Within 1.5 eV of the Fermi level the density of states, per eV and atom and averaged over about 0.1 eV, is highest (1.45) at the lower end of that range. Within 1.5 eV of the Fermi level it is lowest (0.54) at +0.30 eV.", "The remaining notes are on the crystal's structure and ground state.", "Another structure of this formula, one from OQMD in space group Pnma, lies 10 meV per atom below the crystal."]}, "run_times": {"this_property": ["Our DFT code, r²SCAN single point with density of states (12 atoms, 210 k-points, 1,296-point k-mesh for the density of states): 38 s on 16 vCPUs (Intel Xeon)."]}}